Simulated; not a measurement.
{"formula": "Na3Pb2TaSe6", "space_group": "C2/m", "property": "electric field gradients and quadrupole couplings", "method": {"name": "r²SCAN+rVV10", "program": "dft", "known_error": "In our tests on 74 crystals, 83 quadrupole couplings of various elements lay typically 10% from the measured ones, and within 25% four times in five, though small ones can be far off."}, "notes": ["The gradients are for atoms at rest. Vzz is the tensor's principal value of largest size. A coupling is the size of eQVzz/h, for the isotope's tabulated quadrupole moment Q (Stone, IAEA, INDC(NDS)-0833, 2021). A site's number counts its element's sites in the structure's order.", "Spin–orbit coupling is left out, which can move the gradients at and beside Pb and Ta. In our tests it moved some heavy elements' by next to nothing, and Bi's in Bi₂Se₃ by over half.", "We haven't compared a gradient at Pb with measurement, so the known error doesn't cover it.", "The remaining notes are on the crystal's structure and ground state.", "With spin–orbit coupling a gap in r²SCAN+rVV10 is usually too narrow, so it needn't be nearer the real one than the gap without."], "caution": "The crystal's structure or ground state is in some doubt; see the notes after the results.", "structure": {"cell": {"a": 7.258, "b": 12.555, "c": 7.1, "beta": 110.38}, "sites": [["Na", "2a", 0, 0, 0], ["Na", "4g", 0, 0.3239, 0], ["Pb", "4h", 0, 0.1649, 0.5], ["Ta", "2d", 0, 0.5, 0.5], ["Se", "4i", 0.2877, 0, 0.7287], ["Se", "8j", 0.2237, 0.3532, 0.731]], "relaxed_in": "r²SCAN+rVV10", "starting_structure": "a calculated one from the Alexandria database"}, "values": {"sites": {"Na1": {"Vzz_1e21_V_per_m2": 1.06, "asymmetry": 0.21, "Vzz_axis": "at 88° to its shortest bond (to Se)", "isotope": "23Na", "quadrupole_coupling_size_MHz": 2.66, "highest_NQR_line_MHz": 1.34}, "Na2": {"Vzz_1e21_V_per_m2": -0.47, "asymmetry": 0.37, "Vzz_axis": "towards a neighbouring Se", "isotope": "23Na", "quadrupole_coupling_size_MHz": 1.19, "highest_NQR_line_MHz": 0.609}, "Pb": {"Vzz_1e21_V_per_m2": 2.26, "asymmetry": 0.4}, "Ta": {"Vzz_1e21_V_per_m2": -4.89, "asymmetry": 0.04, "isotope": "181Ta", "quadrupole_coupling_size_MHz": 375, "highest_NQR_line_MHz": 80.3}, "Se1": {"Vzz_1e21_V_per_m2": -3.75, "asymmetry": 0.77}, "Se2": {"Vzz_1e21_V_per_m2": 2.99, "asymmetry": 0.65}}}, "ground_state": {"method": "r²SCAN+rVV10", "program": "dft", "energy_above_hull_meV_per_atom": 8, "magnetic_order": "none"}, "notes_on_the_results": {"notes": ["The remaining notes are on the crystal's structure and ground state.", "Spin–orbit coupling narrows the gap in r²SCAN+rVV10 little, if at all. In our tests on such compounds of Pb, Bi or Po, that gap was typically 20 to 30% narrower than HSE06's, which may itself be too wide."]}, "run_times": {"this_property": ["r²SCAN+rVV10 single point with electric field gradients (12 atoms, 150 k-points): 16 s on 16 vCPUs (Intel Xeon)."]}}